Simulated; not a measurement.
{"formula": "Zr2Ni2Sn", "space_group": "P4/mbm", "property": "optical response and colour of a metal", "method": {"name": "r²SCAN", "program": "dft", "known_error": "In our tests on 21 metals, its reflectance near 633 nm missed the measured one by 4 percentage points in the median, but by 19 to 28 in copper, TiN and AuAl₂, and in an earlier test by 38 in VN."}, "notes": ["The spectrum is that of independent particles, without local fields or spin–orbit coupling. The free electrons' damping isn't calculated, but taken as 0.1 eV. The transitions between bands are smeared by 0.1 eV, and their lifetimes, which would smooth peaks and dips, are left out.", "A reflectance is a flat surface's at normal incidence, and the colour is that of its mirror reflection in daylight. They and ε are means over polarisations. The film is free-standing and has that mean ε, and the sunlight is AM1.5G. The sphere is far smaller than the wavelength, and a value for a range is a mean over photon energy.", "The lowest plasmon is taken as the first energy at which ε₁ rises through zero with an ε₂ under 2, or under 5 if that zero is sharp. The strongest peak of energy loss can lie far higher. Over 8 eV ε₁ often grazes zero, so the plasmon can be many eV wide, and another zero could have counted. Its energy hasn't been tested against measurement.", "The remaining notes are on the crystal's structure and ground state.", "A real form can lie above another if it is made at high pressure or temperature. DFT can also misrank two forms, as r²SCAN puts rutile above anatase, and hcp Co above bcc."], "values": {"unscreened_plasma_energy_of_free_electrons_eV": 3.69, "least_unscreened_plasma_energy_over_polarisations_eV": 2.44, "polarisation_of_plasmon_and_onset": "along c", "lowest_plasmon_eV": 16.18, "interband_onset_eV": null, "reflectance_percent": {"450 nm": 53, "550 nm": 54, "633 nm": 53, "650 nm": 53}, "permittivity_at_633_nm": {"ε1": 6.0, "ε2": 24}, "interband_ε2": {"0.5 eV": 26, "0.75 eV": 38, "1 eV": 41, "1.25 eV": 33, "1.5 eV": 26, "2 eV": 25, "3 eV": 18, "5 eV": 9.6}, "colour_CIELAB": {"L*": 78, "a*": -1, "b*": 0, "C*": 1}, "sunlight_absorbed_by_an_opaque_piece_percent": 42, "daylight_through_a_10_nm_film_percent": 18, "width_of_hyperbolic_range_eV": 0.13, "absorption_of_a_small_sphere_in_water_um2_per_um3": {"400 to 700 nm": 12, "700 to 1350 nm": 4.2}, "mean_interband_ε2_from_800_to_2500_nm": 34}, "structure": {"cell": {"a": 7.076, "c": 3.411}, "sites": [["Zr", "4g", 0.1693, 0.6693, 0], ["Ni", "4h", 0.3752, 0.8752, 0.5], ["Sn", "2b", 0, 0, 0.5]], "relaxed_in": "r²SCAN", "starting_structure": "a measured one from the Crystallography Open Database"}, "ground_state": {"method": "r²SCAN", "program": "dft", "energy_above_hull_meV_per_atom": 46, "magnetic_order": "none"}, "notes_on_the_results": {"notes": ["The free electrons' plasma energy is 3.69 eV (2.4 across c and 5.4 along c). The plasmon is given for light polarised along c, where the crystal conducts best. That polarisation's ε₁ first rises through zero at 1.92 eV, but with an ε₂ of 14 that is too damped to count as a plasmon. The lowest zero that is sharp, or has little loss, is the plasmon at 16.18 eV.", "Up to 8 eV, the mean ε₂ of the transitions between bands has a local peak of 41 at 1.0 eV. For light polarised along c, the ε₂ of the transitions between bands is already over 1 at 0.3 eV, the lowest energy that is looked at, so no onset is given. A clear window, in which it stays under 1 just above the plasmon, is looked for only where the plasmon lies under 5 eV.", "At 633 nm, by axis, ε is 8.3 + 30i across c and 1.3 + 14i along c. Depending on the polarisation, it reflects 56% across c and 46% along c, a contrast of 11 points by the unrounded values.", "The absorption of a small sphere of it in water has no strong, clear peak between 0.5 and 5 eV, but rises to 54 μm² per μm³ by 5 eV. The sphere's plasmon needs ε₁ near −3.5 and a small ε₂.", "From 0.46 eV to 0.59 eV the crystal is hyperbolic: ε₁ is negative for one polarisation and positive for another, and in both larger in size than ε₂. The loss matters least at 0.51 eV, where ε is 31 + 24i across c and −75 + 59i along c. Its lower end is set by the positive ε₁, and just beyond it ε is 23 + 23i across c. Its upper end is set by the negative ε₁, and just beyond it ε is −45 + 47i along c.", "The remaining notes are on the crystal's structure and ground state.", "Another structure of this formula, one from the Materials Project in space group P4_2/mnm, lies 9 meV per atom below the crystal."]}, "run_times": {"this_property": ["r²SCAN single point with independent-particle optics (10 atoms, 350 k-points, 91 empty bands): 20 min on 4 vCPUs (AMD EPYC)."]}}